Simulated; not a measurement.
{"formula": "Cs3RbMg2Pb2", "space_group": "Pm", "property": "spin–orbit splittings at the band edges", "method": {"name": "r²SCAN with spin–orbit coupling", "program": "dft", "known_error": "In our tests on 11 semiconductors with no atom heavier than tellurium, r²SCAN's split-off energies were typically 5% under the measured ones (in Carrier and Wei, arXiv:cond-mat/0403409), while its gaps are usually too narrow, and its spin splittings have had only one test against measurement (Sakano et al., arXiv:1205.3005)."}, "notes": ["The bands, and so the gap, were made self-consistent with spin–orbit coupling, with no atom moved.", "Coordinates of k are in the reciprocal axes of the conventional cell.", "The remaining notes are on the crystal's structure and ground state.", "The ground state's two gaps alone don't show whether spin–orbit coupling has inverted the bands.", "Without spin–orbit coupling, the gap in r²SCAN of a compound of Pb, Bi or Po can be far wider than the real one, as it is in PbTe and Bi₂Te₃.", "With spin–orbit coupling a gap in r²SCAN is usually too narrow, unless the bands are inverted, so it needn't be nearer the real one than the gap without."], "caution": "Some of these results are doubtful; see the notes after them.", "structure": {"cell": {"a": 7.485, "b": 6.923, "c": 7.697, "beta": 105.99}, "sites": [["Cs", "1a", 0, 0, 0], ["Cs", "1a", 0.3412, 0, 0.6681], ["Cs", "1b", 0.0759, 0.5, 0.3855], ["Rb", "1b", 0.7326, 0.5, 0.7173], ["Mg", "2c", 0.5392, 0.2495, 0.1968], ["Pb", "1a", 0.781, 0, 0.4456], ["Pb", "1b", 0.3051, 0.5, 0.9418]], "relaxed_in": "r²SCAN", "starting_structure": "a calculated one from the Open Quantum Materials Database"}, "values": {"r²SCAN_gap_without_the_coupling_eV": 0.33, "r²SCAN_gap_with_the_coupling_eV": 0.2, "valence_top_at": "near k = (0.19, 0.35, 0.25)", "conduction_bottom_at": "near k = (0, 0.01, 0)", "valence_spin_splitting_meV": 35, "conduction_spin_splitting_meV": 10, "conduction_spin_splitting_coefficient_α_eV_Å": 0.54}, "ground_state": {"method": "r²SCAN", "program": "dft", "energy_above_hull_meV_per_atom": 2, "magnetic_order": "none"}, "notes_on_the_results": {"notes": ["In so narrow a gap the coupling may have inverted the bands, which this calculation doesn't check.", "Without the coupling, neither edge is a threefold level that lies clear of the other bands, so no split-off energy is given.", "Spins at the valence edge: the band's two branches lie 35 meV apart. The edge is a valley away from the k-points at which time reversal makes them meet, so it has no linear coefficient. Of such points the band comes nearest to the edge at the zone-boundary point k = (0.5, 0.5, 0), 101 meV lower, near which its branches part by 2αk, with α of 0.92 eV Å roughly along [1 0 1], 0.47 along [0 1 0], and next to nothing at right angles to both.", "Spins at the conduction edge: the band's two branches lie 10 meV apart. The edge lies 0.009 Å⁻¹ from Γ, where time reversal makes them meet, and 2.6 meV lower than the band there. Near Γ they part by 2αk, with a linear coefficient α of 0.54 eV Å along [0 1 0], 0.48 roughly along [1 0 −1], and next to nothing at right angles to both. The spins mix Rashba's pattern with Dresselhaus's. Their component along any one axis makes up at most 58% of their squared length, with each direction of k weighted by its splitting squared. Rashba's pattern makes up 77% of the spins' squared length, with the same weights."]}, "run_times": {"this_property": ["r²SCAN+SOC single point with band energies (8 atoms, 36 k-points, with a search for the band edges over many further k-points): 48 s on 16 vCPUs (Intel Xeon)."]}}